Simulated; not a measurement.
{"formula": "La6NbO12", "space_group": "R-3", "property": "magnetic moments under pressure", "method": {"name": "r²SCAN, from cells of slightly less and more volume with the shape and atoms relaxed, at 0 K", "program": "dft", "known_error": "In our tests of r²SCAN on three strongly magnetic metals, the net moment's fall with pressure was within 12% of the measured one in two of them, but three times too small in YFe₂, and in 29 crystals whose d ln m/d ln V was 1 or more, another meta-GGA found no magnetic order in half, and typically differed by a factor of two in the rest."}, "notes": ["The remaining notes are on the crystal's structure and ground state.", "Without a U, r²SCAN can turn an insulating oxide or halide with moments into a metal.", "r²SCAN can give a metal moments that are too large, or that the real one lacks, and can choose the wrong order."], "caution": "Some of these results are doubtful; see the notes after them.", "values": {"log_moment_slope_with_log_volume": 0.31, "hydrostatic_bulk_modulus_GPa": 135}, "structure": {"cell": {"a": 10.327, "c": 9.919}, "sites": [["La", "18f", 0.0528, 0.2604, 0.6535], ["Nb", "3a", 0, 0, 0], ["O", "18f", 0.0392, 0.2276, 0.4041], ["O", "18f", 0.0409, 0.184, 0.8937]], "relaxed_in": "r²SCAN", "starting_structure": "a calculated one from the Alexandria database"}, "ground_state": {"method": "r²SCAN", "program": "dft", "energy_above_hull_meV_per_atom": 51, "magnetic_order": "ferromagnetic"}, "notes_on_the_results": {"notes": ["With 2% less and more volume (steps of 0.02 in ln V), and the shape and atoms relaxed, in the same magnetic order, the pressure changes by +2.82 and −2.56 GPa, which is a bulk modulus of 135 GPa. Each 1% of volume changes a by 0.33% and c by 0.34%.", "The integral of the spin density's size, which is 0.06 μB per atom, changes by −0.58% when squeezed and by +0.67% when stretched, so d ln m/d ln V is 0.31. The net moment doesn't change.", "Its elastic constants didn't settle whether the structure is mechanically stable, and these results are for it with its symmetry kept.", "The remaining notes are on the crystal's structure and ground state.", "The ground state's Fermi level lies less than 0.1 eV below a gap of about 3.9 eV, with 1 hole between them for every 19 atoms."]}, "run_times": {"this_property": ["r²SCAN relaxation in a fixed cell, 5 runs (19 atoms, 320 k-points, spin-polarised): from 31 s (1 step) to 53 s (4 steps) on 16 vCPUs, summing to 3.3 min."]}}